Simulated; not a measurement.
{"formula": "AgZrGe2O7", "space_group": "C2", "property": "altermagnetism and spin splitting", "method": {"name": "r²SCAN", "program": "dft", "known_error": "Its classing of a given order agreed with a second analysis for all 137 antiferromagnets in our tests, so it is as sure as the calculated order and structure."}, "notes": ["The remaining notes are on the crystal's structure and ground state.", "r²SCAN can choose the wrong magnetic order, or give one to a crystal that really has none."], "caution": "The crystal's structure or ground state is in some doubt; see the notes after the results.", "structure": {"cell": {"a": 6.955, "b": 8.741, "c": 4.973, "beta": 103.91}, "sites": [["Ag", "2a", 0, 0, 0], ["Zr", "2a", 0, 0.6172, 0], ["Ge", "4c", 0.2095, 0.2888, 0.4143], ["O", "2b", 0, 0.2112, 0.5], ["O", "4c", 0.1069, 0.8035, 0.2759], ["O", "4c", 0.1654, 0.465, 0.254], ["O", "4c", 0.2466, 0.6482, 0.8181]], "relaxed_in": "r²SCAN", "starting_structure": "a calculated one from the Open Quantum Materials Database"}, "values": {"is_altermagnet": false, "largest_spin_moment_within_a_sphere_μB": 0.46}, "ground_state": {"method": "r²SCAN", "program": "dft", "energy_above_hull_meV_per_atom": 73, "magnetic_order": "antiferromagnetic"}, "notes_on_the_results": {"notes": ["In the calculated order, spins are parallel out to 4.97 Å, and opposed in all of the Ag–Ag pairs at 5.59 Å and in all at 6.90 Å. The real crystal's pattern can be another.", "It isn't an altermagnet, since a translation takes one spin's atoms to the other's, which makes the two spins' bands the same at every k-point. None of the orders that were searched is one.", "The remaining notes are on the crystal's structure and ground state.", "Without a U, the gap in r²SCAN of a compound with moments on an open d shell can be several times too narrow."]}}